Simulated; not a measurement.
{"formula": "La2Pd3Zn5", "space_group": "Ibam", "property": "orbital make-up of the electronic states", "method": {"name": "r²SCAN, with Löwdin's projections of the states", "program": "our DFT code", "known_error": "In our tests on 61 crystals, our DFT code and VASP agreed within 0.05 eV on a centre and 1 point on a share nine times in ten, but another choice of orbitals often changes a share by 10 to 60% of itself, and typically moves a centre by 0.1 eV, or by 0.3 for an early metal's d and 0.7 for a metal's p."}, "notes": ["Our DFT code projects the states on free atoms' orbitals, made orthogonal by Löwdin's method, and our own script averages over energy, so counts and shares are approximate.", "A shell's centre is the mean energy of the middle 80% of its filled states, over all its element's atoms, and its marks are the means around their 10% and 90% points. Its count includes its share of the bonds, so a formally empty shell has one too.", "In our tests against measurement (in arXiv:1505.05245 and arXiv:2007.11150), r²SCAN put the d states of Zn and Cd 1.6 to 3.2 eV too high.", "Energies are from the Fermi level, and states are counted down to −12 eV, or −17 for La 5d and Zn 3d. A shell may have gaps between its marks, so its centre is a mean and needn't be a level. Weight in a distant band can pull a mark far out, and the centre too.", "Densities of states are of both spins, and are converged to about 5%, except beside narrow peaks and in dips. Those at the Fermi level are averaged over about 0.1 eV, so beside a steep edge they take in its tail.", "The d shell of La is wide enough to take in part of the neighbours' states, so its weight in the filled states and at the Fermi level can be too high.", "The f shell of La is empty in the free atom, so its count is mixed in from other states, and its weight in the filled states and at the Fermi level depends much on the projection."], "caution": "Some of these results are doubtful; see the notes after them.", "values": {"filled_shells": {"La 5d": {"electrons_per_atom": 2.3, "centre_eV": -2.4, "lower_mark_eV": -5.9, "upper_mark_eV": -0.3}, "La 4f": {"electrons_per_atom": 0.2, "centre_eV": -1.85, "lower_mark_eV": -4.6, "upper_mark_eV": -0.2}, "Pd 4d": {"electrons_per_atom": 9.5, "centre_eV": -3.28, "lower_mark_eV": -4.7, "upper_mark_eV": -2.4}, "Zn 3d": {"electrons_per_atom": 10.0, "centre_eV": -7.42, "lower_mark_eV": -7.8, "upper_mark_eV": -7.0}}, "states_at_the_fermi_level_per_eV_per_atom": 0.48, "mean_states_per_eV_per_atom_in_ranges_from_the_fermi_level": {"−1.5 to 0 eV": 0.41, "−0.3 to 0 eV": 0.44, "0 to 0.3 eV": 0.56, "0 to 1.5 eV": 0.61}, "shares_at_the_fermi_level_percent": {"La 5d": 36, "Pd 4d": 8, "La 4f": 5, "Zn 3d": 1, "the rest": 50}, "states_at_the_fermi_level_per_eV_per_atom_of_its_element": {"La 5d": 0.86, "La 4f": 0.11, "Pd 4d": 0.13, "Zn 3d": 0.007}}, "structure": {"cell": {"a": 10.512, "b": 12.106, "c": 6.072}, "sites": [["La", "8j", 0.2285, 0.1253, 0], ["Pd", "4a", 0, 0, 0.25], ["Pd", "8j", 0.1532, 0.3882, 0], ["Zn", "4b", 0.5, 0, 0.25], ["Zn", "8g", 0, 0.2804, 0.25], ["Zn", "8j", 0.1079, 0.8592, 0]], "relaxed_in": "r²SCAN", "starting_structure": "a calculated one from the Alexandria database"}, "ground_state": {"method": "r²SCAN", "program": "our DFT code", "energy_above_hull_meV_per_atom": 32, "magnetic_order": "none"}, "notes_on_the_results": {"notes": ["Within 1.5 eV of the Fermi level the density of states, per eV and atom and averaged over about 0.1 eV, is highest (0.77) at +0.70 eV. Within 1.5 eV of the Fermi level it is lowest (0.33) at −1.20 eV.", "The rest of the states lies in shells that aren't named, such as most elements' outer s, or in no orbital, as between the atoms. At the Fermi level it is so large that the named shells are a poor description. Most metals' empty p shells aren't projected on, so their neighbours' counts and shares take in part of that weight."]}, "run_times": {"this_property": ["Our DFT code, r²SCAN single point with density of states (20 atoms, 7×7×7 k-mesh, 12×12×12 k-mesh for the density of states): 3.2 min on 16 vCPUs (Intel Xeon)."]}}